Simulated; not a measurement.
{"formula": "LiTaO3", "space_group": "Pnma", "property": "Seebeck coefficient against doping and temperature", "of": {"carriers": "holes"}, "method": {"name": "Boltzmann equation at a constant relaxation time, on r²SCAN's bands with spin–orbit coupling", "program": "The DFT code and BoltzTraP2 26.3.1", "known_error": "In our only tests with gaps over 1 eV in r²SCAN, on three oxides and TiCoSb, whose gaps reach 2.2 eV, it fell short of all 14 measured coefficients, typically by a third. Our checks add no k-points between the lines that a note describes, so a value can occasionally be off by several times what they show, above all where many bands cross near an edge, as in a supercell."}, "notes": ["Each mass is that of one parabolic band with as many holes and the same conductivity or Seebeck coefficient.", "The values without an axis are for grains of all orientations side by side.", "While one sign of carrier conducts, the coefficient depends on how the relaxation time changes with energy, and not on its length. The second set of values has scattering in proportion to the density of states, which in doped crystals missed measurements by more, nearly always falling short, and sometimes had the wrong sign.", "Doping only moves the Fermi level in the static crystal's bands, which is crude at 10²¹ per cm³. Phonon drag and polarons are left out, and whether the crystal can be so doped or so heated isn't calculated.", "The remaining notes are on the crystal's structure and ground state.", "In a wide-gap oxide of Ti, V, Nb, Ta, Mo or W, the gap in r²SCAN is typically 0 to 15% below the measured edge of absorption, by our tests."], "caution": "Some of these results are doubtful; see the notes after them.", "values": {"net_doping_per_cm3": [1e+18, 1e+19, 1e+20, 1e+21], "seebeck_coefficient_microvolt_per_K": {"300 K": [695, 497, 303, 141], "600 K": [792, 594, 397, 206], "900 K": [836, 637, 439, 243]}, "seebeck_coefficient_with_scattering_by_density_of_states_microvolt_per_K": {"300 K": [622, 424, 232, 88], "600 K": [743, 545, 349, 177], "900 K": [805, 606, 409, 221]}, "seebeck_coefficient_by_axis_microvolt_per_K": {"a": {"300 K": [709, 511, 318, 154], "600 K": [806, 607, 410, 216], "900 K": [843, 645, 446, 248]}, "b": {"300 K": [670, 472, 276, 101], "600 K": [753, 554, 357, 168], "900 K": [810, 612, 414, 224]}, "c": {"300 K": [660, 462, 267, 95], "600 K": [741, 543, 346, 156], "900 K": [796, 598, 400, 210]}}, "conductivity_over_relaxation_time_1e18_per_ohm_m_s": {"300 K": [0.0093, 0.093, 0.92, 8.9], "600 K": [0.0087, 0.087, 0.87, 8.5], "900 K": [0.0083, 0.083, 0.83, 8.2]}, "conductivity_over_relaxation_time_by_axis_1e18_per_ohm_m_s": {"a": {"300 K": [0.019, 0.19, 1.9, 20], "600 K": [0.02, 0.2, 2.0, 21], "900 K": [0.021, 0.2, 2.1, 21]}, "b": {"300 K": [0.0022, 0.022, 0.22, 1.8], "600 K": [0.0016, 0.016, 0.16, 1.3], "900 K": [0.0013, 0.013, 0.13, 1.2]}, "c": {"300 K": [0.0062, 0.062, 0.6, 4.5], "600 K": [0.0041, 0.041, 0.4, 3.3], "900 K": [0.0031, 0.031, 0.31, 2.8]}}, "fermi_level_below_the_valence_band_top_eV": {"300 K": [-0.14, -0.08, -0.02, 0.07], "600 K": [-0.34, -0.22, -0.1, 0.04], "900 K": [-0.56, -0.38, -0.2, -0.01]}, "conductivity_mass_in_electron_masses": {"300 K": [3.0, 3.0, 3.1, 3.2], "600 K": [3.2, 3.2, 3.2, 3.3], "900 K": [3.4, 3.4, 3.4, 3.5]}, "seebeck_mass_in_electron_masses": {"300 K": [4.7, 4.8, 4.9, 5.6], "600 K": [5.1, 5.1, 5.1, 5.1], "900 K": [4.7, 4.7, 4.7, 4.6]}, "highest_power_factor_over_relaxation_time_1e10_W_per_m_K2_s": {"300 K": 18, "600 K": 36, "900 K": 48}, "doping_at_that_power_factor_per_cm3": {"300 K": 1e+21, "600 K": 1e+21, "900 K": 1e+21}, "seebeck_coefficient_at_that_power_factor_microvolt_per_K": {"300 K": 141, "600 K": 206, "900 K": 243}, "gap_of_these_bands_eV": 3.18}, "structure": {"cell": {"a": 5.076, "b": 8.499, "c": 4.702}, "sites": [["Li", "4a", 0, 0, 0], ["Ta", "4c", 0.0564, 0.25, 0.4431], ["O", "4c", 0.3917, 0.25, 0.6924], ["O", "8d", 0.2022, 0.6023, 0.7068]], "relaxed_in": "r²SCAN", "starting_structure": "a calculated one from the Materials Project"}, "ground_state": {"method": "r²SCAN", "program": "dft", "energy_above_hull_meV_per_atom": 111, "magnetic_order": "none"}, "notes_on_the_results": {"notes": ["The bands have a gap of 3.18 eV, against a gap of 3.18 eV without spin–orbit coupling.", "Within 0.3 eV of their top, the valence bands have maxima at Γ (one valley), at the zone-boundary point k = (0, 0.5, 0) (one valley, 0.05 eV lower) and at a point near k = (0, 0, 0.29) (2 valleys, 0.29 eV lower). Here k is in the reciprocal axes of the conventional cell. Valleys with a barrier of under 15 meV between them count as one. Where two bands cross, the interpolation can make the crossing look like a valley.", "The sums count the calculated bands' states within 1.2 eV of the band edges, with BoltzTraP2's limit on the Fermi function's argument (fd._FD_XMAX) set to 60. For the second set, our script finds the mean squared velocity at each energy in bins of 0.005 meV, on up to eight randomly shifted k-meshes.", "BoltzTraP2 interpolated the bands from 324 k-points that symmetry leaves distinct, and misses further points near the edges by about 1 meV. The crystal's lattice planes lie up to 8.5 Å apart, so each k-point near a band edge was put on a line of 12 across the zone, at right angles to those planes. As a check, the sums were repeated with lines of half as many, and with a Fourier series that is smoother from one line to the next, each time with other random shifts. That changes the given tables of Seebeck coefficients and conductivities by 3% or less, with a coefficient's size taken as at least 86 μV/K and at most 500.", "The highest power factor is sought among the dopings of 10¹⁷ to 10²¹ per cm³ that give the coefficient the carriers' own sign, and leave the Fermi level within 0.5 eV of the gap. At 300, 600 and 900 K it is still rising at one of those limits.", "The remaining notes are on the crystal's structure and ground state.", "The crystal lies 111 meV per atom above another structure of this formula, a measured one (COD 2101846) in space group R3c."]}, "run_times": {"this_property": ["r²SCAN+SOC single point with band energies, 3 runs (20 atoms, 48 k-points): from 15 s (bands at 50 k-points) to 3.3 min (bands at 212 k-points) on 16 vCPUs, summing to 4.0 min.", "BoltzTraP2, band interpolation and Boltzmann transport, 3 runs (20 atoms, 14 bands): from 49 s (171 irreducible k-points) to 62 s (324 irreducible k-points) on 4 vCPUs (AMD EPYC), summing to 2.8 min.", "BoltzTraP2, band interpolation and search for valleys (20 atoms, 14 bands, 118 irreducible k-points): 2 s on 4 vCPUs (AMD EPYC).", "Together these used 74 vCPU-minutes."]}}